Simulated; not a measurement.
{"material": "amorphous SiO₂/largely crystalline HfO₂ with an oxide layer of 75% In and 25% Lu", "family": "dipole layers between amorphous silica and largely crystalline hafnia", "design": {"dopant": "In", "codopant": "Lu", "share": 25}, "added_cations_1e14_per_cm2": {"In": 5.44, "Lu": 1.81}, "method": "Learned potentials made this structure. NEP89 quenched the two films, and PET-MAD relaxed them, and then, with every mass set to 25 u, melted the middle of the stack at 5000 K, held it at 3200 K for 4.5 ps, cooled it to 1400 K in 9 ps and then to 100 K, and relaxed it. r²SCAN at 500 eV (PAW, Γ point, dipole correction) then relaxed it for up to 12 steps, towards 0.12 eV/Å. Atoms tagged 0 stayed where the potentials put them, and those tagged 2 moved as one body. The undoped stacks' and crystalline oxides' values were calculated beforehand in the DFT code, with the same PAW files. A threshold shift is the vacuum step of a blank, which is the same stack with a layer of HfO₂, less this stack's.", "check_against_measurements": "This method missed its check: for six elements, differences between mean shifts were 0.32 V off, where 0.25 was allowed and predicting no change gives 0.44. That supports a large change's direction, and not its size. The other quantities are unchecked. No measured shift was compared for In. No measured shift was compared for Lu.", "limits": "There is no silicon channel, gate metal or fixed charge, and the layer was put at the interface by hand. The potentials have no explicit long-range electrostatics. PET-MAD's energies favour large dipoles more than r²SCAN's do, so it probably exaggerates differences between layers. The slab's free faces can set its gap. The melt's height is fixed by an assumed volume for each oxide, which the added thickness mostly repeats.", "note": "This is one small glass. Its step scatters from glass to glass by 0.6 to 1.2 V, depending on the layer, so only the mean of many is a prediction. A state's shares are as the DFT code divides it among the atoms, and another division would give other shares.", "zero_of_the_shifts": "The blank only adds HfO₂ to HfO₂, which should shift nothing, yet its vacuum step lies 0.26 ± 0.05 V from that of the stack with no layer, for an unknown cause. So the zero of these shifts is unsure by about that much, and those from the blank were mostly more negative than the measured ones. This layer's mean shift is negative from the blank and positive from the stack with no layer, so the calculation doesn't show which way it moves a threshold.", "threshold_shift_of_all_cells_V": {"mean": -0.205, "standard_error": 0.072, "cells": 127, "mean_from_the_stack_with_no_layer": 0.057}, "r2SCAN": {"vacuum_step_hafnia_less_silica_eV": -1.438, "slab_gap_eV": 2.718, "highest_filled_state_shares": {"O": 0.91, "Si": 0.0, "Hf": 0.03, "Lu": 0.04, "In": 0.01}, "lowest_empty_state_shares": {"O": 0.56, "Si": 0.02, "Hf": 0.04, "Lu": 0.02, "In": 0.35}, "threshold_shift_V": 0.056, "largest_force_left_eV_per_angstrom": 0.103, "dopants": {"In": {"effective_coordination_number": 4.67, "oxygen_bond_angstrom": 2.126, "share_of_its_oxygens_on_Si": 0.22, "share_of_its_oxygens_on_Hf": 0.74}, "Lu": {"effective_coordination_number": 4.6, "oxygen_bond_angstrom": 2.147, "share_of_its_oxygens_on_Si": 0.2, "share_of_its_oxygens_on_Hf": 0.7}}, "Si_O_Si_bridges": 44, "oxygens_on_one_Si": 8, "O_O_bonds": 0}, "structure_from_the_learned_potentials": {"cell_angstrom": [10.5, 10.5, 29.0], "elements": "O O O O O O O O Si O Si O O O Si O Si O O Si O Si O O Si Si Si O O O Si O O O Si O Si O O O Si O O O O O O O O Si Si Si Si O Si O O O O Si O O Si O Si O Si O O O Si Si Hf O O Hf Hf O O O O Hf O O O O O Hf O Hf O O O O Hf O O Hf O Hf O Hf O O O O O O Hf O O O O Hf Hf Hf O Hf O O Hf O O O Hf O Hf O O O Hf Hf O O Hf O Hf O O O Hf O Hf O O O Lu O In In O Lu In In O O O O In O O O In O", "tags": "00101010110110110010100000011110010101010110100010100010111100111010101121212222121221211112112121121212221122221211212211212212212211211112121111111111111111111111", "positions_angstrom": [[5.346, 7.885, 5.487], [6.791, 5.822, 5.888], [6.141, 9.216, 12.028], [0.037, 2.566, 6.703], [3.229, 6.603, 11.497], [3.437, 4.273, 8.122], [5.829, 6.026, 11.729], [1.665, 0.792, 5.735], [2.013, 10.072, 12.173], [7.239, 2.29, 9.882], [1.586, 2.216, 6.497], [7.098, 4.986, 9.679], [8.527, 8.1, 11.698], [2.336, 8.826, 7.233], [7.239, 0.709, 9.49], [1.99, 3.1, 10.316], [7.77, 0.373, 6.336], [4.191, 5.452, 5.863], [5.637, 3.471, 11.391], [1.474, 7.513, 7.71], [5.806, 1.225, 12.935], [8.383, 5.905, 6.157], [7.542, 0.557, 7.931], [5.347, 9.317, 7.683], [9.937, 8.491, 5.947], [5.214, 8.133, 8.798], [2.143, 9.734, 5.872], [10.343, 5.38, 12.709], [4.643, 7.222, 13.703], [3.955, 8.377, 9.75], [7.326, 8.852, 10.955], [5.153, 6.782, 7.883], [8.458, 3.424, 8.022], [1.532, 2.591, 13.229], [2.932, 2.97, 8.937], [1.155, 9.778, 13.563], [5.375, 6.476, 6.286], [1.529, 5.376, 15.144], [8.534, 5.994, 7.782], [1.782, 8.77, 11.258], [9.028, 3.075, 6.524], [8.109, 10.184, 10.364], [9.669, 4.947, 10.032], [8.937, 9.77, 6.037], [9.165, 0.627, 19.505], [9.098, 7.178, 5.41], [3.725, 9.862, 5.431], [1.899, 6.135, 6.93], [5.707, 0.564, 10.149], [8.52, 4.809, 8.893], [4.414, 6.129, 12.521], [2.922, 4.879, 6.691], [5.168, 9.394, 6.055], [10.449, 7.977, 7.401], [4.816, 8.223, 14.945], [0.84, 8.941, 5.168], [6.577, 8.137, 9.695], [10.152, 2.951, 11.583], [9.169, 7.549, 14.481], [1.189, 2.418, 11.598], [6.382, 10.398, 5.622], [2.355, 1.893, 7.883], [2.676, 7.69, 10.452], [4.343, 2.444, 9.461], [5.642, 2.229, 10.354], [8.192, 1.866, 5.828], [5.179, 10.243, 12.801], [2.261, 3.598, 5.899], [1.714, 7.158, 9.269], [8.988, 4.465, 5.672], [9.568, 4.496, 11.612], [6.65, 4.736, 11.211], [3.942, 2.39, 23.407], [3.832, 5.024, 16.254], [2.653, 4.143, 23.777], [8.43, 3.745, 16.743], [1.277, 4.142, 22.307], [0.155, 9.392, 22.01], [7.934, 5.885, 21.816], [7.929, 9.387, 21.816], [6.629, 3.603, 15.937], [3.939, 9.39, 23.408], [4.027, 0.704, 20.12], [5.408, 5.891, 22.009], [5.093, 7.64, 23.828], [1.491, 0.84, 19.847], [2.681, 9.39, 21.824], [4.851, 3.56, 17.293], [6.54, 5.828, 18.061], [10.138, 5.848, 14.669], [8.979, 0.242, 14.333], [7.899, 7.639, 23.768], [6.719, 0.469, 20.152], [9.245, 5.808, 16.645], [1.276, 7.643, 22.309], [6.129, 0.626, 16.433], [2.648, 0.64, 23.779], [2.553, 5.764, 19.679], [1.871, 7.697, 20.206], [3.945, 5.89, 23.405], [8.955, 1.745, 16.83], [6.528, 4.142, 22.302], [4.122, 2.592, 15.555], [10.339, 7.643, 23.832], [5.095, 4.141, 23.829], [2.651, 7.643, 23.78], [1.262, 6.073, 18.091], [1.569, 9.425, 17.942], [9.187, 9.39, 23.4], [2.684, 5.894, 21.823], [0.157, 2.392, 22.011], [5.403, 9.392, 22.012], [6.725, 4.16, 20.317], [9.189, 2.391, 23.4], [2.705, 9.54, 19.631], [8.157, 9.324, 19.639], [5.091, 0.641, 23.831], [2.94, 2.406, 19.747], [7.898, 0.643, 23.765], [10.338, 0.641, 23.829], [7.734, 5.702, 19.629], [5.109, 9.694, 14.345], [7.9, 4.144, 23.778], [9.129, 7.367, 19.405], [6.52, 0.642, 22.299], [7.931, 2.399, 21.817], [5.613, 7.63, 18.122], [0.16, 5.893, 22.016], [10.342, 4.14, 23.831], [4.34, 9.275, 18.512], [1.274, 0.642, 22.307], [9.189, 5.889, 23.402], [9.591, 3.776, 15.036], [3.849, 4.196, 19.075], [6.523, 7.642, 22.299], [6.626, 7.628, 20.067], [2.567, 6.495, 16.55], [3.763, 6.779, 18.292], [6.313, 2.473, 18.326], [2.683, 2.388, 21.825], [10.155, 7.297, 17.64], [5.405, 2.392, 22.011], [5.419, 0.582, 18.516], [8.8, 4.09, 18.728], [8.003, 4.467, 12.071], [3.792, 1.9, 17.954], [7.997, 10.27, 16.278], [9.389, 9.242, 17.59], [5.874, 1.912, 14.832], [9.527, 9.043, 13.195], [3.991, 4.741, 13.14], [2.861, 3.845, 14.491], [1.676, 9.547, 15.736], [0.154, 0.576, 18.068], [1.296, 0.805, 11.396], [6.877, 9.401, 18.118], [5.85, 7.858, 16.111], [1.564, 4.048, 20.199], [7.899, 2.372, 19.704], [3.328, 8.248, 15.669], [1.014, 0.958, 16.107], [0.804, 7.638, 15.974], [10.328, 1.85, 14.62], [3.601, 10.314, 12.358]]}, "structure_after_r2SCAN": {"cell_angstrom": [10.5, 10.5, 29.0], "elements": "O O O O O O O O Si O Si O O O Si O Si O O Si O Si O O Si Si Si O O O Si O O O Si O Si O O O Si O O O O O O O O Si Si Si Si O Si O O O O Si O O Si O Si O Si O O O Si Si Hf O O Hf Hf O O O O Hf O O O O O Hf O Hf O O O O Hf O O Hf O Hf O Hf O O O O O O Hf O O O O Hf Hf Hf O Hf O O Hf O O O Hf O Hf O O O Hf Hf O O Hf O Hf O O O Hf O Hf O O O Lu O In In O Lu In In O O O O In O O O In O", "tags": "00101010110110110010100000011110010101010110100010100010111100111010101121212222121221211112112121121212221122221211212211212212212211211112121111111111111111111111", "positions_angstrom": [[5.346, 7.885, 5.487], [6.791, 5.822, 5.888], [6.198, 9.096, 11.97], [0.037, 2.566, 6.703], [3.25, 6.496, 11.389], [3.437, 4.273, 8.122], [5.867, 5.97, 11.728], [1.665, 0.792, 5.735], [2.06, 10.029, 12.079], [7.255, 2.242, 9.898], [1.586, 2.216, 6.497], [7.11, 4.96, 9.684], [8.593, 7.984, 11.572], [2.336, 8.826, 7.233], [7.248, 0.67, 9.49], [1.976, 3.094, 10.291], [7.77, 0.373, 6.336], [4.191, 5.452, 5.863], [5.682, 3.416, 11.401], [1.474, 7.513, 7.71], [5.87, 1.128, 12.785], [8.383, 5.905, 6.157], [7.542, 0.557, 7.931], [5.347, 9.317, 7.683], [9.937, 8.491, 5.947], [5.214, 8.133, 8.798], [2.143, 9.734, 5.872], [10.433, 5.308, 12.606], [4.567, 7.128, 13.612], [3.955, 8.371, 9.748], [7.38, 8.768, 10.889], [5.153, 6.782, 7.883], [8.458, 3.424, 8.022], [1.569, 2.465, 13.142], [2.932, 2.97, 8.937], [1.225, 9.755, 13.482], [5.375, 6.476, 6.286], [1.616, 5.232, 15.025], [8.534, 5.994, 7.782], [1.787, 8.68, 11.252], [9.028, 3.075, 6.524], [8.127, 10.138, 10.346], [9.695, 4.904, 10.001], [8.937, 9.77, 6.037], [9.279, 0.453, 19.345], [9.098, 7.178, 5.41], [3.725, 9.862, 5.431], [1.899, 6.135, 6.93], [5.702, 0.517, 10.115], [8.52, 4.809, 8.893], [4.41, 6.027, 12.435], [2.922, 4.879, 6.691], [5.168, 9.394, 6.055], [10.449, 7.977, 7.401], [4.866, 8.138, 14.818], [0.84, 8.941, 5.168], [6.604, 8.095, 9.634], [10.149, 2.861, 11.534], [9.244, 7.473, 14.381], [1.19, 2.342, 11.526], [6.382, 10.398, 5.622], [2.355, 1.893, 7.883], [2.688, 7.632, 10.417], [4.336, 2.439, 9.495], [5.654, 2.181, 10.357], [8.192, 1.866, 5.828], [5.216, 10.16, 12.666], [2.261, 3.598, 5.899], [1.705, 7.126, 9.253], [8.988, 4.465, 5.672], [9.604, 4.418, 11.564], [6.687, 4.681, 11.216], [4.052, 2.216, 23.203], [3.938, 4.886, 16.104], [2.763, 3.969, 23.573], [8.535, 3.615, 16.583], [1.387, 3.968, 22.103], [0.264, 9.218, 21.806], [8.044, 5.711, 21.612], [8.039, 9.213, 21.612], [6.753, 3.502, 15.747], [4.049, 9.216, 23.203], [4.137, 0.543, 19.918], [5.518, 5.717, 21.805], [5.203, 7.466, 23.624], [1.604, 0.681, 19.664], [2.79, 9.216, 21.62], [4.995, 3.453, 17.136], [6.604, 5.626, 17.861], [10.24, 5.765, 14.564], [9.056, 0.128, 14.147], [8.008, 7.465, 23.564], [6.825, 0.294, 19.946], [9.334, 5.691, 16.515], [1.386, 7.469, 22.104], [6.26, 0.453, 16.242], [2.758, 0.466, 23.574], [2.664, 5.593, 19.49], [1.958, 7.534, 20.005], [4.054, 5.716, 23.201], [9.056, 1.6, 16.645], [6.638, 3.967, 22.098], [4.277, 2.461, 15.408], [10.449, 7.469, 23.628], [5.205, 3.966, 23.625], [2.76, 7.469, 23.576], [1.375, 5.91, 17.91], [1.671, 9.288, 17.776], [9.297, 9.216, 23.195], [2.794, 5.72, 21.619], [0.267, 2.218, 21.807], [5.513, 9.218, 21.808], [6.824, 3.989, 20.112], [9.299, 2.217, 23.196], [2.825, 9.374, 19.439], [8.267, 9.158, 19.447], [5.2, 0.467, 23.627], [3.058, 2.244, 19.553], [8.007, 0.469, 23.56], [10.447, 0.467, 23.624], [7.816, 5.532, 19.432], [5.1, 9.611, 14.208], [8.01, 3.969, 23.573], [9.215, 7.201, 19.233], [6.63, 0.468, 22.095], [8.041, 2.225, 21.612], [5.72, 7.47, 17.924], [0.27, 5.719, 21.812], [10.452, 3.965, 23.626], [4.462, 9.116, 18.325], [1.384, 0.468, 22.102], [9.299, 5.715, 23.198], [9.692, 3.668, 14.901], [3.98, 4.046, 18.925], [6.633, 7.468, 22.094], [6.709, 7.448, 19.857], [2.677, 6.358, 16.388], [3.875, 6.63, 18.134], [6.469, 2.314, 18.113], [2.792, 2.214, 21.621], [10.28, 7.153, 17.507], [5.515, 2.218, 21.807], [5.537, 0.423, 18.313], [8.932, 3.945, 18.568], [8.05, 4.411, 12.058], [3.945, 1.768, 17.777], [8.119, 10.076, 16.081], [9.514, 9.095, 17.437], [6.029, 1.794, 14.685], [9.628, 8.918, 13.045], [3.973, 4.629, 13.009], [2.938, 3.681, 14.402], [1.766, 9.435, 15.599], [0.252, 0.441, 17.9], [1.323, 0.734, 11.274], [6.997, 9.222, 17.918], [5.963, 7.727, 15.907], [1.67, 3.876, 19.99], [8.031, 2.205, 19.505], [3.429, 8.169, 15.624], [1.12, 0.859, 15.97], [0.902, 7.499, 15.808], [10.388, 1.72, 14.498], [3.647, 10.271, 12.207]]}, "run_times": ["melt and quench of 2 cells with the learned potential PET-MAD, 64 runs (164 atoms): 2,206 to 5,253 s each on 4 vCPUs (AMD EPYC, Intel Xeon).", "r²SCAN relaxation, 128 runs (164 atoms): 121 to 874 s each on 16 vCPUs (AMD EPYC, Intel Xeon).", "HSE06 single point, 4 runs (164 atoms): 380 to 559 s each on 16 vCPUs (AMD EPYC)."]}